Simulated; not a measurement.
{"formula": "Cs3Pb2Cl9", "space_group": "P-3m1", "property": "orbital make-up of the electronic states", "method": {"name": "r²SCAN+rVV10, with Löwdin's projections of the states", "program": "our DFT code", "known_error": "In our tests on 61 crystals, our DFT code and VASP agreed within 0.05 eV on a centre and 1 point on a share nine times in ten, but another choice of orbitals often changes a share by 10 to 60% of itself, and typically moves a centre by 0.1 eV, or by 0.3 for an early metal's d and 0.7 for a metal's p."}, "notes": ["Our DFT code projects the states on free atoms' orbitals, made orthogonal by Löwdin's method, and our own script averages over energy, so counts and shares are approximate.", "A shell's centre is the mean energy of the middle 80% of its filled states, over all its element's atoms, and its marks are the means around their 10% and 90% points. Its count includes its share of the bonds, so a formally empty shell has one too.", "Energies are from the Fermi level, and states are counted down to −17 eV. A shell may have gaps between its marks, so its centre is a mean and needn't be a level. Weight in a distant band can pull a mark far out, and the centre too.", "Densities of states are of both spins, and are converged to about 5%, except beside narrow peaks and in dips. Those at the Fermi level are averaged over about 0.1 eV, so beside a steep edge they take in its tail.", "The empty d shell of Cs isn't projected on, though those of Ca, Sr and Ba are. So the other atoms' figures take in part of that weight, and can read up to about a fifth higher than they would beside one of those three.", "The rest of the states lies in shells that aren't named, such as most elements' outer s, or in no orbital, as between the atoms. Most metals' empty p shells aren't projected on, so their neighbours' counts and shares take in part of that weight.", "These states are calculated without spin–orbit coupling, which would split Cs 5p and Pb 6p."], "caution": "The crystal's structure or ground state is in some doubt; see the notes after the results.", "values": {"filled_shells": {"Cs 5p": {"electrons_per_atom": 6.0, "centre_eV": -7.35, "lower_mark_eV": -7.5, "upper_mark_eV": -7.2}, "Pb 6s": {"electrons_per_atom": 1.6, "centre_eV": -7.38, "lower_mark_eV": -12.0, "upper_mark_eV": -1.1}, "Pb 6p": {"electrons_per_atom": 1.6, "centre_eV": null, "lower_mark_eV": null, "upper_mark_eV": -2.7}, "Cl 3p": {"electrons_per_atom": 5.5, "centre_eV": -2.54, "lower_mark_eV": -4.3, "upper_mark_eV": -1.8}}, "states_at_the_fermi_level_per_eV_per_atom": 0.045, "mean_states_per_eV_per_atom_in_ranges_from_the_fermi_level": {"−1.5 to 0 eV": 0.094, "−0.3 to 0 eV": 0.087, "0 to 0.3 eV": 0.21, "0 to 1.5 eV": 0.095}, "shares_at_the_fermi_level_percent": {"Cl 3p": 66, "Pb 6s": 28, "Pb 6p": 3, "the rest": 2}, "states_at_the_fermi_level_per_eV_per_atom_of_its_element": {"Pb 6s": 0.089, "Pb 6p": 0.01, "Cl 3p": 0.046}}, "structure": {"cell": {"a": 7.466, "c": 9.241}, "sites": [["Cs", "1a", 0, 0, 0], ["Cs", "2d", "1/3", "2/3", 0.3444], ["Pb", "2d", "1/3", "2/3", 0.8142], ["Cl", "3e", 0.5, 0, 0], ["Cl", "6i", 0.1649, 0.8351, 0.6652]], "relaxed_in": "r²SCAN+rVV10", "starting_structure": "a calculated one from the Alexandria database"}, "ground_state": {"method": "r²SCAN+rVV10", "program": "our DFT code", "energy_above_hull_meV_per_atom": 36, "magnetic_order": "none"}, "notes_on_the_results": {"notes": ["Part of Pb 6p lies far down, among the s bands, which pull its lower mark down to −15.1 eV, and can pull its centre too, which comes out at −6.52 eV, so neither is given as a value.", "Within 1.5 eV of the Fermi level the density of states, per eV and atom and averaged over about 0.1 eV, is highest (0.36) at +0.30 eV. It stays above half of that from +0.12 to +0.53 eV. Within 1.5 eV of the Fermi level it is lowest (0.000) at the upper end of that range.", "The remaining notes are on the crystal's structure and ground state.", "The ground state's bands, in r²SCAN+rVV10, touch or overlap only slightly, and that functional can close a real gap."]}, "run_times": {"this_property": ["Our DFT code, r²SCAN+rVV10 single point with density of states (14 atoms, 100 k-points, 700-point k-mesh for the density of states): 46 s on 16 vCPUs (Intel Xeon)."]}}